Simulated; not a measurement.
{"formula": "Mg2ZnTe3", "space_group": "Cc", "property": "electronic permittivity and Born charges", "method": {"name": "HSE06 perturbation theory, with the ions held, on the structure from r²SCAN+rVV10", "program": "dft", "known_error": "In our tests of HSE06 on 19 crystals without moments, the electronic permittivity was typically 2% from the measured one, and at worst 35% too low."}, "notes": ["Those differ slightly, which adds to the error of any difference between the runs, and can by itself fail a check.", "The indices and the reflectance, at normal incidence, hold well below the gap and above the vibrations, and the polarisability is by Clausius and Mossotti's relation. A single permittivity is a mean over directions, and the single index and the reflectance follow from the mean electronic permittivity. The principal indices are listed lowest first, and the birefringence is their spread.", "Tensors have x along a and y in the plane of a and b, and a Born tensor is that of the atom at its site's listed position, with a row for each direction of the field. An element's sites are numbered in the structure's order.", "The structure's stability wasn't tested in HSE06.", "The values leave out spin–orbit coupling.", "The remaining notes are on the crystal's structure and ground state.", "The gap in r²SCAN+rVV10 is typically 20 to 30% too narrow, by our tests.", "With spin–orbit coupling a gap in r²SCAN+rVV10 is usually too narrow, so it needn't be nearer the real one than the gap without."], "caution": "Some of these results are doubtful; see the notes after them.", "structure": {"cell": {"a": 7.737, "b": 13.444, "c": 7.714, "beta": 109.17}, "sites": [["Mg", "4a", 0, 0.0841, 0], ["Mg", "4a", 0.0006, 0.253, 0.5006], ["Zn", "4a", 0.0012, 0.4199, 0.0014], ["Te", "4a", 0.3633, 0.4159, 0.1189], ["Te", "4a", 0.3799, 0.2421, 0.6199], ["Te", "4a", 0.3824, 0.077, 0.1364]], "relaxed_in": "r²SCAN+rVV10", "starting_structure": "a calculated one from the Alexandria database"}, "values": {"electronic_permittivity": 5.67, "refractive_index": 2.38, "principal_refractive_indices": [2.378, 2.378, 2.386], "birefringence": 0.008, "reflectance_below_the_gap": 0.167, "electronic_polarisability_Å3_per_formula_unit": 27.5, "electronic_permittivity_tensor": [[5.66, 0, -0.01], [0, 5.66, 0], [-0.01, 0, 5.69]], "born_charges_e": [{"site": "Mg1", "mean": 1.93, "tensor": [[1.91, 0.1, 0.15], [-0.12, 1.99, 0.01], [0.14, 0, 1.9]]}, {"site": "Mg2", "mean": 1.93, "tensor": [[1.95, 0.09, -0.07], [-0.13, 1.93, -0.1], [-0.07, 0.09, 1.9]]}, {"site": "Zn", "mean": 2.04, "tensor": [[2.03, -0.01, -0.06], [-0.02, 2.0, -0.07], [-0.06, 0.09, 2.09]]}, {"site": "Te1", "mean": -1.96, "tensor": [[-2.05, 0.05, -0.08], [0.02, -1.94, -0.01], [-0.11, 0.01, -1.9]]}, {"site": "Te2", "mean": -1.97, "tensor": [[-1.95, 0.1, 0.05], [0.08, -2.06, -0.08], [0.05, -0.01, -1.9]]}, {"site": "Te3", "mean": -1.97, "tensor": [[-1.9, 0.05, 0.01], [0.06, -1.91, -0.05], [0.04, 0, -2.09]]}]}, "ground_state": {"method": "r²SCAN+rVV10", "program": "dft", "energy_above_hull_meV_per_atom": 14, "magnetic_order": "none"}, "notes_on_the_results": {"notes": ["The field's k-mesh was a little too coarse. So HSE06's response is corrected by two thirds of the change that r²SCAN shows from that mesh to a converged one, since HSE06's electronic permittivity changed by about that share in our tests. Uncorrected, the mean electronic permittivity is 5.64."]}, "run_times": {"this_property": ["HSE06 single point (12 atoms, 18 k-points): 33 s on 16 vCPUs (AMD EPYC).", "HSE06 DFPT permittivity and Born charges with their ground state, 2 runs (12 atoms): 10 min (18 k-points) and 37 min (60 k-points) on 32 vCPUs (AMD EPYC).", "r²SCAN DFPT permittivity and Born charges with their ground state, 2 runs (12 atoms): 51 s (18 k-points) and 3.9 min (60 k-points) on 16 vCPUs.", "r²SCAN DFPT permittivity and Born charges with their ground state (12 atoms, 36 k-points, 36-point k-mesh for the density and further k-points of its own for the field's response): 7.0 min on 4 vCPUs (Intel Xeon Platinum 8259CL).", "Together these used 27 vCPU-hours."]}}